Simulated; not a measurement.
{"formula": "Ba3MgSb2O9", "space_group": "P-3m1", "property": "lattice thermal conductivity", "of": {"temperature_K": 600}, "method": {"name": "the phonons' Boltzmann equation with three-phonon, four-phonon and isotope scattering, and wave-like tunnelling between branches, on forces from r²SCAN", "program": "The DFT code, phono3py 4.13 and FourPhonon 1.3, with our own scripts for the force constants", "known_error": "In our test of r²SCAN near 300 K on 7 crystals with such strongly damped phonons, it was typically a factor of 1.4 from the measured value, and mostly too low."}, "notes": ["The crystal is taken as perfectly ordered, and any mixing of its elements on one kind of site, as in a solid solution, would usually lower the conductivity, and greatly if their masses differ widely.", "The conductivity is a mean over directions, for the perfect lattice as it is at 0 K, whether or not that survives to this temperature.", "The force constants were fitted to the forces in 84 randomly displaced supercells, with Born charges found by perturbation theory with r²SCAN.", "The strongest bonds set the cubic forces' share, which says little of a loosely held atom.", "The carriers' medians are weighted by the heat that each mode carries, and that of the free path needn't be the product of the other two. These medians follow whichever modes still carry the heat, so more scattering can raise them.", "Branches are counted from the lowest at each wavevector.", "The phonons' mesh has 567 wavevectors, and a listed mode's share of the heat is that of all its equivalent wavevectors together. The modes nearest Γ also stand for the longer waves that the mesh misses, so their shares, and those of the lowest frequencies, depend on the mesh.", "Tunnelling between branches is in the conductivity, and is left out of the shares of the heat and of the medians.", "An element's sites are numbered in the order in which the structure lists them.", "Wavevectors q are in the reciprocal axes of the conventional cell.", "The values leave out spin–orbit coupling.", "The remaining notes are on the crystal's structure and ground state.", "The gap in r²SCAN is typically 20 to 30% too narrow, by our tests."], "caution": "Some of these results are doubtful; see the notes after them.", "values": {"conductivity_W_per_m_K": 2.9, "conductivity_by_axis_W_per_m_K": {"a": 3.0, "b": 3.0, "c": 2.6}, "isotopically_pure_conductivity_W_per_m_K": 2.9, "conductivity_in_100_nm_grains_W_per_m_K": 2.3, "conductivity_by_axis_within_one_100_nm_grain_W_per_m_K": {"a": 2.4, "b": 2.4, "c": 2.1}, "frequency_below_which_heat_is_carried_in_100_nm_grains_cm-1": {"50%": 76, "90%": 245}, "percent_of_heat_by_the_lowest_three_branches_in_100_nm_grains": 68, "lattice_thermal_diffusivity_mm2_per_s": 1.0, "isochoric_heat_capacity_MJ_per_m3_K": 2.86, "heat_carriers": {"median_free_path_nm": 20, "median_speed_km_per_s": 3.3, "median_lifetime_ps": 5.7, "percent_of_heat_capacity_that_carries_half_the_heat": 0.53}, "frequency_below_which_heat_is_carried_cm-1": {"50%": 61, "90%": 208}, "percent_of_heat_by_frequency_cm-1": {"0 to 50": 36, "50 to 100": 39, "100 to 150": 7, "150 to 200": 7, "200 to 250": 3, "250 to 300": 2, "300 to 350": 2, "over 350": 4}, "percent_of_heat_by_branch": {"1": 20, "2": 25, "3": 29, "4": 1, "5": 2, "6": 1, "7 to 45": 21}, "modes_that_carry_the_most_heat": [{"branch": 3, "at": "q = (1/9, 0, 0)", "equivalent_wavevectors": 6, "frequency_cm-1": 46, "speed_km_per_s": 6.0, "lifetime_ps": 16, "percent_of_heat": 9.4}, {"branch": 2, "at": "q = (1/9, 0, 0)", "equivalent_wavevectors": 6, "frequency_cm-1": 27, "speed_km_per_s": 3.6, "lifetime_ps": 20, "percent_of_heat": 4.4}, {"branch": 3, "at": "q = (0, 0, 1/7)", "equivalent_wavevectors": 2, "frequency_cm-1": 43, "speed_km_per_s": 6.2, "lifetime_ps": 18, "percent_of_heat": 3.7}, {"branch": 3, "at": "q = (1/9, 0, 1/7)", "equivalent_wavevectors": 6, "frequency_cm-1": 61, "speed_km_per_s": 5.7, "lifetime_ps": 7.8, "percent_of_heat": 3.6}, {"branch": 2, "at": "q = (0, 1/9, 1/7)", "equivalent_wavevectors": 6, "frequency_cm-1": 38, "speed_km_per_s": 3.7, "lifetime_ps": 15, "percent_of_heat": 2.9}, {"branch": 1, "at": "q = (0, 1/9, 1/7)", "equivalent_wavevectors": 6, "frequency_cm-1": 38, "speed_km_per_s": 3.6, "lifetime_ps": 15, "percent_of_heat": 2.8}, {"branch": 2, "at": "q = (1/9, 0, 1/7)", "equivalent_wavevectors": 6, "frequency_cm-1": 38, "speed_km_per_s": 3.7, "lifetime_ps": 14, "percent_of_heat": 2.7}, {"branch": 3, "at": "q = (0, 1/9, 1/7)", "equivalent_wavevectors": 6, "frequency_cm-1": 57, "speed_km_per_s": 5.4, "lifetime_ps": 6.3, "percent_of_heat": 2.6}], "heat_capacity_weighted_anharmonic_linewidth_percent_of_frequency": 4.6, "cubic_forces_at_classical_thermal_displacements_percent_of_harmonic": 21, "four_phonon_percent_of_heat_carrying_phonons_scattering": 10, "tunnelling_percent_of_conductivity": 18}, "structure": {"cell": {"a": 5.775, "c": 7.094}, "sites": [["Ba", "1a", 0, 0, 0], ["Ba", "2d", "1/3", "2/3", 0.3423], ["Mg", "1b", 0, 0, 0.5], ["Sb", "2d", "1/3", "2/3", 0.8265], ["O", "3e", 0.5, 0, 0], ["O", "6i", 0.1706, 0.8294, 0.6763]], "relaxed_in": "r²SCAN", "starting_structure": "a calculated one from the Open Quantum Materials Database"}, "ground_state": {"method": "r²SCAN", "program": "dft", "energy_above_hull_meV_per_atom": 7, "magnetic_order": "none"}, "notes_on_the_results": {"notes": ["The conductivity would be 10% higher without four-phonon scattering, and unchanged in the relaxation-time approximation.", "Our own correction for the longest sound waves, which phono3py's mesh samples poorly, gives 13% of the conductivity.", "The grains' walls are taken to scatter every phonon. The conductivity in grains includes 0.53 W/(m K) of tunnelling, which was calculated again with the walls' scattering added to the modes' widths. The values by axis within one grain include tunnelling.", "Tunnelling isn't calculated again for the mean values without four-phonon scattering and with one isotope of each element, but is held at 0.53 W/(m K).", "By the fitted force constants, the lowest optical mode at Γ is 108 cm⁻¹, moving the atoms mostly along c, with 92% of its kinetic energy on Ba (77% on Ba1 and 15% on Ba2); and the lowest mode of the waves that double the cell, at A, is 66 cm⁻¹, moving the atoms mostly perpendicular to c, with 54% of its kinetic energy on Ba (34% on Ba1 and 20% on Ba2), 32% on Sb and 15% on O. A mode can be low because its atoms are heavy, so these shares needn't show which atom is held most loosely.", "At 600 K its phonons are strongly damped. Heat then also shifts their frequencies, which is left out, and can change the value by a third or more.", "A separate calculation of its harmonic spectrum, by frozen waves, found no imaginary mode at its own wavevectors.", "The remaining notes are on the crystal's structure and ground state.", "The crystal lies 7 meV per atom above another structure of this formula, a measured one (COD 4000604) in space group P6_3/mmc."]}, "run_times": {"this_property": ["Drawing of randomly displaced supercells: 2 s on 4 vCPUs (AMD EPYC).", "r²SCAN single point, 80 runs: from 5 s (60 atoms, 6 k-points) to 28 s (75 atoms, 9 k-points) on 16 vCPUs, summing to 16 min.", "r²SCAN single point, 8 runs (45 atoms): from 21 s (2×2×2 k-mesh) to 23 s (9 k-points) on 4 vCPUs (AMD EPYC), summing to 2.9 min.", "r²SCAN DFPT permittivity and Born charges with their ground state (15 atoms, 100 k-points, further k-points of its own for the field's response): 25 s on 16 vCPUs (AMD EPYC).", "phono3py and FourPhonon, phonon Boltzmann transport with three-phonon scattering and randomly sampled four-phonon processes, after a fit of force constants to given forces (15 atoms, 567 three-phonon q-points): 4.0 min on 16 vCPUs (Intel Xeon).", "Together these used 5.5 vCPU-hours."]}}